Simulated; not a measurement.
{"formula": "MgAg5Ga6", "space_group": "C2/m", "property": "optical response and colour of a metal", "method": {"name": "r²SCAN", "program": "dft", "known_error": "In our tests on 21 metals, its reflectance near 633 nm missed the measured one by 4 percentage points in the median, but by 19 to 28 in copper, TiN and AuAl₂, and in an earlier test by 38 in VN."}, "notes": ["The spectrum is that of independent particles, without local fields or spin–orbit coupling. The free electrons' damping isn't calculated, but taken as 0.1 eV. The transitions between bands are smeared by 0.1 eV, and their lifetimes, which would smooth peaks and dips, are left out.", "A reflectance is a flat surface's at normal incidence, and the colour is that of its mirror reflection in daylight. They and ε are means over polarisations. The film is free-standing and has that mean ε, and the sunlight is AM1.5G. The sphere is far smaller than the wavelength, and a value for a range is a mean over photon energy.", "r²SCAN puts the filled d bands of Ag too high, so any transitions from them begin too low, in a true metal by some tenths of an eV.", "The lowest plasmon is taken as the first energy at which ε₁ rises through zero with an ε₂ under 2, or under 5 if that zero is sharp. The strongest peak of energy loss can lie far higher. Over 8 eV ε₁ often grazes zero, so the plasmon can be many eV wide, and another zero could have counted. Its energy hasn't been tested against measurement."], "structure": {"cell": {"a": 9.124, "b": 8.916, "c": 5.184, "beta": 101.23}, "sites": [["Mg", "2a", 0, 0, 0], ["Ag", "2d", 0, 0.5, 0.5], ["Ag", "4g", 0, 0.3313, 0], ["Ag", "4h", 0, 0.1667, 0.5], ["Ga", "4i", 0.2528, 0, 0.738], ["Ga", "8j", 0.2457, 0.3323, 0.7512]], "relaxed_in": "r²SCAN", "starting_structure": "a calculated one from the Alexandria database"}, "values": {"unscreened_plasma_energy_of_free_electrons_eV": 8.0, "least_unscreened_plasma_energy_over_polarisations_eV": 6.61, "polarisation_of_plasmon_and_onset": "in the direction in which the crystal conducts best", "lowest_plasmon_eV": 11.39, "interband_onset_eV": null, "reflectance_percent": {"450 nm": 83, "550 nm": 82, "633 nm": 83, "650 nm": 83}, "permittivity_at_633_nm": {"ε1": -27, "ε2": 16}, "interband_ε2": {"0.5 eV": 138, "0.75 eV": 54, "1 eV": 35, "1.25 eV": 26, "1.5 eV": 23, "2 eV": 14, "3 eV": 6.7, "5 eV": 3.9}, "plasmonic_quality_−ε1/ε2_at_633_nm": 1.7, "colour_CIELAB": {"L*": 93, "a*": 0, "b*": 0, "C*": 0}, "sunlight_absorbed_by_an_opaque_piece_percent": 16, "daylight_through_a_10_nm_film_percent": 21, "width_of_hyperbolic_range_eV": 0.0, "absorption_of_a_small_sphere_in_water_um2_per_um3": {"400 to 700 nm": 7.0, "700 to 1350 nm": 2.2}, "mean_interband_ε2_from_800_to_2500_nm": 45}, "ground_state": {"method": "r²SCAN", "program": "dft", "energy_above_hull_meV_per_atom": 60, "magnetic_order": "none"}, "notes_on_the_results": {"notes": ["The free electrons' plasma energy is 8.00 eV (8.9 at 5° from c, 8.3 along b and 6.6 nearly perpendicular to the bc plane). The plasmon is given for light polarised in the direction in which the crystal conducts best. With the transitions between bands, the lowest plasmon lies at 11.39 eV, where that polarisation's ε₁ rises through zero and ε₂, with the free electrons' part, is 1.1.", "For light polarised in the direction in which the crystal conducts best, the ε₂ of the transitions between bands is already over 1 at 0.3 eV, the lowest energy that is looked at, so no onset is given. A clear window, in which it stays under 1 just above the plasmon, is looked for only where the plasmon lies under 5 eV.", "At 633 nm, by axis, ε is −36 + 11i along c, −36 + 9.7i along b and −9.3 + 28i perpendicular to the bc plane. Depending on the polarisation, the reflectance runs from 65 to 92%, a contrast of 27 points.", "The absorption of a small sphere of it in water has no strong, clear peak between 0.5 and 5 eV, but rises to 157 μm² per μm³ by 5 eV. The sphere's plasmon needs ε₁ near −3.5 and a small ε₂."]}, "run_times": {"this_property": ["r²SCAN single point with independent-particle optics (12 atoms, 324 k-points, 156 bands, k·p interpolation between the k-points): 81 s on 16 vCPUs (AMD EPYC)."]}}